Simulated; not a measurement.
{"formula": "Ra2NiN2", "space_group": "I4/mmm", "property": "altermagnetism and spin splitting", "method": {"name": "r²SCAN", "program": "dft", "known_error": "Its classing of a given order agreed with a second analysis for all 137 antiferromagnets in our tests, so it is as sure as the calculated order and structure."}, "notes": ["These values belong to the calculated collinear order, which may well not be the real one, and another order would have others.", "In the calculated order, spins are opposed in half of the Ni–Ni pairs at 4.21 Å and in all at 5.95 Å. The real crystal's pattern can be another.", "The values leave out spin–orbit coupling.", "The remaining notes are on the crystal's structure and ground state.", "Nearly all the compounds of Ra from which the hull is built are copies of like elements' compounds, so a missing competing phase is likelier than usual.", "r²SCAN can choose the wrong magnetic order, or give one to a crystal that really has none."], "caution": "The crystal's structure or ground state is in some doubt; see the notes after the results.", "values": {"is_altermagnet": false, "largest_spin_moment_within_a_sphere_μB": 1.03}, "structure": {"cell": {"a": 4.208, "c": 13.129}, "sites": [["Ra", "4e", 0, 0, 0.3544], ["Ni", "2a", 0, 0, 0], ["N", "4e", 0, 0, 0.1325]], "relaxed_in": "r²SCAN", "starting_structure": "a calculated one, made by putting other elements into a structure from the Materials Project or the Crystallography Open Database, with its cell estimated from like compounds, by learned potentials and a fit to DFT's volumes"}, "ground_state": {"method": "r²SCAN", "program": "dft", "energy_above_hull_meV_per_atom": 0, "magnetic_order": "antiferromagnetic", "kind_of_order_is_decided_in_this_method": false}, "notes_on_the_results": {"notes": ["It isn't an altermagnet, since a translation takes one spin's atoms to the other's, which makes the two spins' bands the same at every k-point. None of the orders that were searched is one.", "The remaining notes are on the crystal's structure and ground state.", "The magnetic order is undecided, since the states that were compared may fill their orbitals differently.", "Without a U, the gap in r²SCAN of a compound with moments on an open d shell can be several times too narrow."]}}